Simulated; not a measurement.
{"formula": "K3Sr2PaS6", "space_group": "C2/m", "property": "orbital make-up of the electronic states", "method": {"name": "r²SCAN+rVV10, with Löwdin's projections of the states", "program": "our DFT code", "known_error": "In our tests on 61 crystals, our DFT code and VASP agreed within 0.05 eV on a centre and 1 point on a share nine times in ten, but another choice of orbitals often changes a share by 10 to 60% of itself, and typically moves a centre by 0.1 eV, or by 0.3 for an early metal's d and 0.7 for a metal's p."}, "notes": ["Our DFT code projects the states on free atoms' orbitals, made orthogonal by Löwdin's method, and our own script averages over energy, so counts and shares are approximate.", "A shell's centre is the mean energy of the middle 80% of its filled states, over all its element's atoms, and its marks are the means around their 10% and 90% points. Its count includes its share of the bonds, so a formally empty shell has one too.", "Energies are from the valence-band top, and states are counted down to −12 eV, or −17 for K 3p, Pa 6d and S 3p. A shell may have gaps between its marks, so its centre is a mean and needn't be a level. Weight in a distant band can pull a mark far out, and the centre too.", "In reality the 5f states of Pa are much changed by spin–orbit coupling and by correlation, which are left out, so their figures are only a rough guide.", "The shares of the highest filled and the lowest empty state are means over any states that are degenerate with them. Those within 0.3 eV can differ, since a flatter band nearby can outweigh that state.", "The rest of the states lies in shells that aren't named, such as most elements' outer s, or in no orbital, as between the atoms. Most metals' empty p shells aren't projected on, so their neighbours' counts and shares take in part of that weight.", "The empty d shell of Sr is projected on for the shares, and not for the counts.", "The d shells of Sr and Pa are wide enough to take in part of the neighbours' states, so their weight in the filled states can be too high.", "The remaining notes are on the crystal's structure and ground state.", "Few compounds of Pa have been made, so a missing competing phase is likelier than usual.", "The gap in r²SCAN+rVV10 is typically 20 to 30% too narrow, by our tests.", "With spin–orbit coupling a gap in r²SCAN+rVV10 is usually too narrow, so it needn't be nearer the real one than the gap without."], "structure": {"cell": {"a": 7.319, "b": 12.659, "c": 7.633, "beta": 108.74}, "sites": [["K", "2a", 0, 0, 0], ["K", "4g", 0, 0.3279, 0], ["Sr", "4h", 0, 0.1662, 0.5], ["Pa", "2d", 0, 0.5, 0.5], ["S", "4i", 0.2699, 0, 0.7098], ["S", "8j", 0.2212, 0.3488, 0.7101]], "relaxed_in": "r²SCAN+rVV10", "starting_structure": "a calculated one from the Alexandria database"}, "values": {"filled_shells": {"K 3p": {"electrons_per_atom": 6.0, "centre_eV": -12.47, "lower_mark_eV": -12.6, "upper_mark_eV": -12.3}, "Pa 6d": {"electrons_per_atom": 2.8, "centre_eV": null, "lower_mark_eV": null, "upper_mark_eV": -1.4}, "Pa 5f": {"electrons_per_atom": 1.6, "centre_eV": -0.64, "lower_mark_eV": -2.2, "upper_mark_eV": -0.4}, "S 3p": {"electrons_per_atom": 5.0, "centre_eV": -1.01, "lower_mark_eV": -2.0, "upper_mark_eV": -0.3}}, "shares_within_0.3_eV_of_the_valence_band_top_percent": {"S 3p": 92, "Sr 4d": 3, "Pa 5f": 3, "the rest": 3}, "shares_within_0.3_eV_of_the_conduction_band_bottom_percent": {"Pa 5f": 94, "Sr 4d": 2, "S 3p": 2, "the rest": 2}, "shares_of_the_highest_filled_state_percent": {"S 3p": 97, "the rest": 3}, "shares_of_the_lowest_empty_state_percent": {"Pa 5f": 96, "Sr 4d": 3, "the rest": 1}}, "ground_state": {"method": "r²SCAN+rVV10", "program": "our DFT code", "energy_above_hull_meV_per_atom": 0, "magnetic_order": "none"}, "notes_on_the_results": {"notes": ["Part of Pa 6d lies far down, among the s bands, which pull its lower mark down to −10.8 eV, and can pull its centre too, which comes out at −3.44 eV, so neither is given as a value.", "The highest energy at which K 3p holds most of the states is −12.34 eV, and the next band begins 1.00 eV above that."]}, "run_times": {"this_property": ["Our DFT code, r²SCAN+rVV10 single point with density of states, 2 runs (12 atoms, 4×4×4 k-mesh, 648-point k-mesh for the density of states): 26 to 37 s each on 16 vCPUs (AMD EPYC).", "Of these, the runs added for the analysis of the shells (methods run: r²SCAN+rVV10) used 9.9 vCPU-minutes.", "Of these, the runs added for the analysis of the band edges (methods run: r²SCAN+rVV10) used 6.9 vCPU-minutes.", "A calculation may also rest on runs that weren't added for it."]}}